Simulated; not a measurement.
{"formula": "Zr2Pt2GaSb", "space_group": "I-42d", "property": "effective masses", "method": {"name": "r²SCAN without spin–orbit coupling or phonons, as the bare bands' conductivity masses, averaged over each edge's carriers at 300 K", "program": "The DFT code and BoltzTraP2 26.3.1", "known_error": "In our tests against HSE06 with spin–orbit coupling, r²SCAN's mean masses were 8% off for the electrons of 12 semiconductors and 13% off for the holes of nine, which were mostly too light."}, "notes": ["A carrier's mass is the harmonic mean over directions.", "The distance to the next band is the least at one k-point, among the states within 0.1 eV of the edge.", "Spin–orbit coupling on its heavy atoms can change the masses markedly.", "Spin–orbit coupling splits a degenerate valence top, and can make the holes' density-of-states mass lighter.", "The remaining notes are on the crystal's structure and ground state.", "In an intermetallic compound, boride, carbide or silicide of a transition metal, the gap in r²SCAN can be too wide as well as too narrow.", "With spin–orbit coupling a gap in r²SCAN is usually too narrow, so it needn't be nearer the real one than the gap without."], "structure": {"cell": {"a": 6.292, "c": 12.567}, "sites": [["Zr", "8c", 0, 0, 0.2446], ["Pt", "8d", 0.2443, 0.25, 0.125], ["Ga", "4a", 0, 0, 0], ["Sb", "4b", 0, 0, 0.5]], "relaxed_in": "r²SCAN", "starting_structure": "a calculated one from the Open Quantum Materials Database"}, "values": {"electron_mass_mₑ": 1.0, "electron_masses_by_direction_mₑ": {"in the ab plane": 1.1, "along c": 1.0}, "electron_density_of_states_mass_mₑ": 1.6, "effective_density_of_conduction_states_at_300_K_per_cm3": 5.2e+19, "conduction_bottom_at": "Γ", "distance_to_the_next_conduction_band_eV": 0.0, "hole_mass_mₑ": 1.2, "hole_masses_by_direction_mₑ": {"in the ab plane": 1.1, "along c": 1.4}, "hole_density_of_states_mass_mₑ": 3.7, "effective_density_of_valence_states_at_300_K_per_cm3": 1.8e+20, "valence_top_at": "Γ", "distance_to_the_next_valence_band_eV": 0.0}, "ground_state": {"method": "r²SCAN", "program": "dft", "energy_above_hull_meV_per_atom": 0, "magnetic_order": "none"}, "notes_on_the_results": {"notes": ["Two bands meet at the valence top."]}, "run_times": {"this_property": ["r²SCAN single point with band energies (12 atoms, 36 k-points, bands at 27 k-points): 17 s on 4 vCPUs (AMD EPYC).", "r²SCAN single point with band energies, 5 runs (12 atoms, 36 k-points): from 19 s (bands at 152 k-points) to 33 s (bands at 320 k-points) on 16 vCPUs (AMD EPYC), summing to 2.3 min.", "BoltzTraP2, band interpolation and Boltzmann transport (12 atoms, 9 bands, 650 irreducible k-points): 21 s on 4 vCPUs (Intel Xeon).", "Together these used 39 vCPU-minutes."]}}